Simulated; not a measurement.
{"formula": "ThPaNi2As2", "space_group": "P-3m1", "property": "Bader charges", "method": {"name": "r²SCAN, with Bader's analysis of the density", "program": "our DFT code", "known_error": "In our tests on over 100 crystals, our DFT code's and VASP's mean charges of an element differed by 0.01 e in the median, and by about 0.3 e at most, in perchlorates, where our DFT code's match a calculation with all the electrons."}, "notes": ["A Bader charge is not an oxidation state: in a salt it's usually smaller, and in an alloy it also counts how the atoms share the space.", "Our own script averages the atoms' charges, and gives any maximum of the density on a bond between two like atoms of a non-metal or metalloid to those atoms.", "Electrons between the atoms, as in an electride, count as an atom's unless the density has a maximum there.", "The values leave out spin–orbit coupling.", "The remaining notes are on the crystal's structure and ground state.", "Few compounds of Pa have been made, so a missing competing phase is likelier than usual.", "DFT can miss strong correlation in the 5f bands of protactinium, so the real states at the Fermi level may be quite different."], "values": {"mean_charges_e": {"Th": 1.73, "Pa": 1.64, "Ni": -0.57, "As": -1.12}, "mean_basin_volumes_Å3": {"Th": 22.7, "Pa": 20.3, "Ni": 14.7, "As": 20.4}}, "structure": {"cell": {"a": 4.013, "c": 8.104}, "sites": [["Th", "1a", 0, 0, 0], ["Pa", "1b", 0, 0, 0.5], ["Ni", "2d", "1/3", "2/3", 0.286], ["As", "2d", "1/3", "2/3", 0.7507]], "relaxed_in": "r²SCAN", "starting_structure": "a calculated one from the Alexandria database"}, "ground_state": {"method": "r²SCAN", "program": "our DFT code", "energy_above_hull_meV_per_atom": 0, "magnetic_order": "none"}, "run_times": {"this_property": ["Our DFT code, r²SCAN single point with Bader charges (6 atoms, 882 k-points): 36 s on 4 vCPUs (Intel Xeon)."]}}